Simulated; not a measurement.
{"formula": "MnIr0.5Ga0.5", "space_group": "P4/mmm", "property": "random alloy", "of": {"alloy": "MnIr1-xGax", "x": 0.5}, "method": {"name": "r²SCAN on a special quasirandom cell of 56 atoms, at 0 K and without the entropy of mixing", "program": "The DFT code, and icet 4.0 for the arrangement", "known_error": "We have no test on such alloys, and in our tests on eight alloys of two metals, the mixing energy missed the measured or fitted one by 17 meV per atom on average, and by 48 in Cu–Au."}, "notes": ["In our tests on small cells of metals, the k-points left errors of up to 4 meV per atom in the mixing energy. That couldn't be checked here, and the error may be larger.", "The cell's spins were started in the antiferromagnetic order that was found for MnGa. No other start was tried, so a lower state may exist, and a real alloy's spins may be disordered. The mixing energy is taken from each end member's own lowest state, which for MnIr is antiferromagnetic.", "In our tests on metals, r²SCAN made strong magnets' moments 14% too large on average, and gave moments to many that have no magnetic order, which can also shift a mixing energy.", "The distances are means over each shared site's 12 nearest atoms."], "caution": "Some of these results are doubtful; see the notes after them.", "structure": {"cell": {"a": 2.794, "c": 3.668}, "sites": [["Mn", "1a", 0, 0, 0], [{"Ir": 0.5, "Ga": 0.5}, "1d", 0.5, 0.5, 0.5]], "relaxed_in": "r²SCAN", "starting_structure": "one between the relaxed MnIr and MnGa, both begun in the structure of MnIr, which is a measured one from the Crystallography Open Database"}, "values": {"mixing_energy_meV_per_atom": 10.4, "interaction_parameter_eV_per_shared_site": 0.083, "formation_energy_eV_per_atom": -0.343, "net_spin_moment_μB_per_atom": 0.0, "mean_sizes_of_spin_moments_in_atomic_spheres_μB": {"Mn": 3.73}, "density_g_per_cm3": 10.78, "volume_Å3_per_atom": 14.32, "volume_above_vegards_law_percent": 3.5, "mean_nearest_neighbour_distances_Å": {"Mn–Ir": 2.69, "Mn–Ga": 2.7, "Ir–Ir": 2.84, "Ir–Ga": 2.72, "Ga–Ga": 2.89}}, "ground_state": {"method": "r²SCAN", "program": "dft", "energy_above_hull_meV_per_atom": 65}, "notes_on_the_results": {"notes": ["Those differ slightly, which adds to the error of any difference between the runs, and can by itself fail a check.", "Among measured and predicted phases the hull is of Mn3Ir (Pm-3m), MnIr2Ga4 (R-3m) and MnGa (P4/mmm), and lies 55 meV per atom below the end members in this structure, from which the mixing energy is taken.", "The structure is the supercell's average, in MnIr's symmetry, and the atoms lie up to 0.14 Å from its sites. A learned potential took the relaxation's first steps, and DFT finished it.", "The formation energy is relative to antiferromagnetic δ-Mn (lower in r²SCAN than its usual form), α-Ga and fcc Ir."]}, "run_times": {"this_property": ["r²SCAN single point, 23 runs (spin-polarised): from 5 s (2 atoms, 360 k-points) to 12 s (4 atoms, 1,458 k-points, light settings) on 4 vCPUs, summing to 3.2 min.", "r²SCAN single point (8 atoms, 800 k-points, spin-polarised, light settings): 12 s on 16 vCPUs (AMD EPYC).", "r²SCAN relaxation, 7 runs (spin-polarised): from 9 s (2 atoms, 3,168 k-points, 5 steps) to 25 s (2 atoms, 7,260 k-points, 4 steps) on 4 vCPUs, summing to 1.8 min.", "r²SCAN relaxation, 6 runs (spin-polarised): from 12 s (8 atoms, 375 k-points, 2 steps) to 22 s (8 atoms, 375 k-points, 7 steps) on 16 vCPUs (AMD EPYC), summing to 92 s.", "r²SCAN single point, 2 runs (spin-polarised, light settings): 8 s (2 atoms, 2,560 k-points) and 25 s (4 atoms, 1,944 k-points) on 4 vCPUs (AMD EPYC).", "r²SCAN single point with band energies (4 atoms, 3,744 k-points, bands at 354 k-points, spin-polarised): 6 s on 16 vCPUs (AMD EPYC).", "r²SCAN single point with density of states (4 atoms, 2,662 k-points, spin-polarised): 16 s on 4 vCPUs (AMD EPYC).", "r²SCAN+SOC single point with density of states (4 atoms, 2,662 k-points): 66 s on 16 vCPUs (AMD EPYC).", "The learned potential PET-OMat, first guess at the structure, which DFT may not use (2 atoms): 8 s on 4 vCPUs (AMD EPYC).", "r²SCAN single point, 19 runs: from 4 s (2 atoms, 392 k-points, spin-polarised) to 29 s (4 atoms, 1,750 k-points, spin-polarised) on 4 vCPUs, summing to 2.9 min.", "r²SCAN single point, 3 runs (spin-polarised): from 5 s (8 atoms, 686 k-points, light settings) to 6.2 min (56 atoms, 5×5×5 k-mesh) on 16 vCPUs (AMD EPYC), summing to 6.5 min.", "r²SCAN relaxation, 6 runs (spin-polarised): from 9 s (2 atoms, 1,280 k-points, 4 steps) to 21 s (2 atoms, 3,240 k-points, 5 steps) on 4 vCPUs (AMD EPYC), summing to 93 s.", "r²SCAN relaxation, 3 runs (spin-polarised): from 11 s (2 atoms, 7,776 k-points, 5 steps) to 8.3 min (56 atoms, 4×4×4 k-mesh, 6 steps) on 16 vCPUs, summing to 8.7 min.", "r²SCAN single point with band energies (4 atoms, 3,888 k-points, bands at 333 k-points, spin-polarised): 10 s on 16 vCPUs (AMD EPYC).", "The learned potential PET-OMat, relaxations of the shaken end members, with the choice of their supercell (56 atoms): 12 s on 4 vCPUs (AMD EPYC).", "icet and the learned potential PET-OMat, search for a special quasirandom structure, and its relaxation to start DFT from (56 atoms): 18 s on 4 vCPUs (AMD EPYC).", "Together these used 5.6 vCPU-hours.", "Of these, the runs added for a random alloy's supercell (methods run: r²SCAN, a learned potential) used 5.3 vCPU-hours.", "A calculation may also rest on runs that weren't added for it.", "Its runs, timed or not, include those on its pure end members."]}}